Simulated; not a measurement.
{"formula": "ZnBeSe2", "space_group": "Cm", "property": "lattice thermal conductivity", "of": {"temperature_K": 600}, "method": {"name": "the phonons' Boltzmann equation with three-phonon, four-phonon and isotope scattering, and wave-like tunnelling between branches, on forces from r²SCAN", "program": "The DFT code, phono3py 4.13 and FourPhonon 1.3, with our own scripts for the force constants", "known_error": "In our test of r²SCAN near 300 K on 44 crystals that are bonded in three dimensions, it lay typically 13% above single crystals' measured values and 50% above polycrystals', and one in ten was off by a factor of 2."}, "notes": ["Zn and Be are ordered here on sites with like surroundings, over which a real sample may mix them at random. The conductivity is the ordered model's. Scattering by disorder is left out, so the disordered alloy's may be several times lower, above all where it mixes unlike masses.", "The conductivity is a mean over directions, for the perfect lattice as it is at 0 K, whether or not that survives to this temperature.", "The force constants were fitted to the forces in 178 randomly displaced supercells, with Born charges found by perturbation theory with r²SCAN.", "The strongest bonds set the cubic forces' share, which says little of a loosely held atom.", "The carriers' medians are weighted by the heat that each mode carries, and that of the free path needn't be the product of the other two. These medians follow whichever modes still carry the heat, so more scattering can raise them.", "Branches are counted from the lowest at each wavevector.", "The phonons' mesh has 1,350 wavevectors, and a listed mode's share of the heat is that of all its equivalent wavevectors together. The modes nearest Γ also stand for the longer waves that the mesh misses, so their shares, and those of the lowest frequencies, depend on the mesh.", "Tunnelling between branches is in the conductivity, and is left out of the shares of the heat and of the medians.", "An element's sites are numbered in the order in which the structure lists them.", "Wavevectors q are in the reciprocal axes of the conventional cell.", "The remaining notes are on the crystal's structure and ground state.", "The gap in r²SCAN is typically 20 to 30% too narrow, by our tests."], "values": {"conductivity_W_per_m_K": 7.3, "conductivity_by_axis_W_per_m_K": {"a": 6.8, "b": 8.5, "c": 6.7}, "principal_conductivities_W_per_m_K": [6.4, 7.0, 8.5], "isotopically_pure_conductivity_W_per_m_K": 7.5, "conductivity_in_100_nm_grains_W_per_m_K": 4.3, "conductivity_by_axis_within_one_100_nm_grain_W_per_m_K": {"a": 3.6, "b": 5.4, "c": 4.0}, "frequency_below_which_heat_is_carried_in_100_nm_grains_cm-1": {"50%": 66, "90%": 155}, "percent_of_heat_by_the_lowest_three_branches_in_100_nm_grains": 63, "lattice_thermal_diffusivity_mm2_per_s": 3.6, "isochoric_heat_capacity_MJ_per_m3_K": 2.02, "heat_carriers": {"median_free_path_nm": 61, "median_speed_km_per_s": 2.5, "median_lifetime_ps": 21, "percent_of_heat_capacity_that_carries_half_the_heat": 0.99}, "frequency_below_which_heat_is_carried_cm-1": {"50%": 51, "90%": 129}, "percent_of_heat_by_frequency_cm-1": {"0 to 20": 11, "20 to 40": 27, "40 to 60": 23, "60 to 80": 17, "80 to 100": 6, "100 to 120": 4, "120 to 140": 3, "140 to 160": 3, "160 to 180": 3, "over 180": 3}, "percent_of_heat_by_branch": {"1": 34, "2": 24, "3": 19, "4": 4, "5": 4, "6": 2, "7 to 24": 14}, "modes_that_carry_the_most_heat": [{"branch": 2, "at": "q = (1/5, 0, 0)", "equivalent_wavevectors": 2, "frequency_cm-1": 14, "speed_km_per_s": 2.8, "lifetime_ps": 330, "percent_of_heat": 2.4}, {"branch": 1, "at": "q = (1/5, 1/15, 0)", "equivalent_wavevectors": 4, "frequency_cm-1": 21, "speed_km_per_s": 3.1, "lifetime_ps": 110, "percent_of_heat": 1.9}, {"branch": 1, "at": "q = (0, 1/15, 0)", "equivalent_wavevectors": 2, "frequency_cm-1": 13, "speed_km_per_s": 2.3, "lifetime_ps": 330, "percent_of_heat": 1.9}, {"branch": 3, "at": "q = (0, 1/15, 0)", "equivalent_wavevectors": 2, "frequency_cm-1": 30, "speed_km_per_s": 5.0, "lifetime_ps": 70, "percent_of_heat": 1.8}, {"branch": 3, "at": "q = (0, 0, 1/9)", "equivalent_wavevectors": 2, "frequency_cm-1": 28, "speed_km_per_s": 5.1, "lifetime_ps": 63, "percent_of_heat": 1.7}, {"branch": 1, "at": "q = (1/5, 0, 0)", "equivalent_wavevectors": 2, "frequency_cm-1": 14, "speed_km_per_s": 2.7, "lifetime_ps": 230, "percent_of_heat": 1.6}, {"branch": 3, "at": "q = (1/5, 1/15, 0)", "equivalent_wavevectors": 4, "frequency_cm-1": 39, "speed_km_per_s": 4.9, "lifetime_ps": 36, "percent_of_heat": 1.5}, {"branch": 3, "at": "q = (1/5, 0, 0)", "equivalent_wavevectors": 2, "frequency_cm-1": 30, "speed_km_per_s": 5.4, "lifetime_ps": 50, "percent_of_heat": 1.4}], "heat_capacity_weighted_anharmonic_linewidth_percent_of_frequency": 1.7, "cubic_forces_at_classical_thermal_displacements_percent_of_harmonic": 26, "four_phonon_percent_of_heat_carrying_phonons_scattering": 15, "tunnelling_percent_of_conductivity": 2}, "structure": {"cell": {"a": 12.651, "b": 3.815, "c": 6.663, "beta": 99.62}, "sites": [["Zn", "2a", 0, 0, 0], ["Zn", "2a", 0.244, 0, 0.7361], ["Be", "2a", 0.4933, 0, 0.4861], ["Be", "2a", 0.7489, 0, 0.2486], ["Se", "2a", 0.1955, 0, 0.0757], ["Se", "2a", 0.4391, 0, 0.7872], ["Se", "2a", 0.6731, 0, 0.5305], ["Se", "2a", 0.9292, 0, 0.3205]], "relaxed_in": "r²SCAN", "starting_structure": "a calculated one from the Alexandria database"}, "ground_state": {"method": "r²SCAN", "program": "dft", "energy_above_hull_meV_per_atom": 19, "magnetic_order": "none"}, "notes_on_the_results": {"notes": ["The direction of the lowest principal value lies 35° from the normal to a and b.", "The conductivity would be 20% higher without four-phonon scattering, and 2% lower in the relaxation-time approximation.", "Our own correction for the longest sound waves, which phono3py's mesh samples poorly, gives 11% of the conductivity.", "The grains' walls are taken to scatter every phonon. The conductivity in grains includes 0.13 W/(m K) of tunnelling, which was calculated again with the walls' scattering added to the modes' widths. The values by axis within one grain include tunnelling.", "By the fitted force constants, the lowest optical mode at Γ is 64 cm⁻¹, moving the atoms mostly along b, with 52% of its kinetic energy on Zn (29% on Zn1 and 23% on Zn2) and 48% on Se (24% on Se2 and 19% on Se3); and the lowest mode of the waves that double the cell, at the zone-boundary point q = (1, 0, 0), is 54 cm⁻¹, moving the atoms mostly along b, with 54% of its kinetic energy on Se (39% on Se2) and 44% on Zn (41% on Zn1). A mode can be low because its atoms are heavy, so these shares needn't show which atom is held most loosely.", "A separate calculation of its harmonic spectrum, by frozen waves, found no imaginary mode at its own wavevectors."]}, "run_times": {"this_property": ["Drawing of randomly displaced supercells: 1 s on 4 vCPUs (Intel Xeon).", "r²SCAN single point, 112 runs: from 12 s (24 atoms, 12 k-points) to 52 s (40 atoms, 2×2×2 k-mesh) on 4 vCPUs, summing to 43 min.", "r²SCAN single point, 70 runs: from 8 s (32 atoms, 15 k-points) to 23 s (40 atoms, 3×3×3 k-mesh) on 16 vCPUs (AMD EPYC), summing to 13 min.", "r²SCAN DFPT permittivity and Born charges with their ground state (8 atoms, 72 k-points, 270-point k-mesh for the density and further k-points of its own for the field's response): 53 s on 16 vCPUs (AMD EPYC).", "phono3py and FourPhonon, phonon Boltzmann transport with three-phonon scattering and randomly sampled four-phonon processes, after a fit of force constants to given forces (8 atoms, 1,350 three-phonon q-points): 5.4 min on 16 vCPUs (Intel Xeon).", "Together these used 8.1 vCPU-hours."]}}